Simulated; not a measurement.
{"formula": "Li3LaSe3", "space_group": "R-3", "property": "orbital make-up of the electronic states", "method": {"name": "r²SCAN, with Löwdin's projections of the states", "program": "our DFT code", "known_error": "In our tests on 61 crystals, our DFT code and VASP agreed within 0.05 eV on a centre and 1 point on a share nine times in ten, but another choice of orbitals often changes a share by 10 to 60% of itself, and typically moves a centre by 0.1 eV, or by 0.3 for an early metal's d and 0.7 for a metal's p."}, "notes": ["Our DFT code projects the states on free atoms' orbitals, made orthogonal by Löwdin's method, and our own script averages over energy, so counts and shares are approximate.", "A shell's centre is the mean energy of the middle 80% of its filled states, over all its element's atoms, and its marks are the means around their 10% and 90% points. Its count includes its share of the bonds, so a formally empty shell has one too.", "Energies are from the valence-band top, and states are counted down to −12 eV, or −17 for La 5d and Se 4p. A shell may have gaps between its marks, so its centre is a mean and needn't be a level. Weight in a distant band can pull a mark far out, and the centre too.", "The shares of the highest filled and the lowest empty state are means over any states that are degenerate with them. Those within 0.3 eV can differ, since a flatter band nearby can outweigh that state.", "The rest of the states lies in shells that aren't named, such as most elements' outer s, or in no orbital, as between the atoms. Most metals' empty p shells aren't projected on, so their neighbours' counts and shares take in part of that weight.", "The d shell of La is wide enough to take in part of the neighbours' states, so its weight in the filled states can be too high.", "The f shell of La is empty in the free atom, so its count is mixed in from other states, and its weight in the filled states depends much on the projection.", "r²SCAN puts the empty f levels of La too low, so their share of the lowest empty states can be too high.", "These states are calculated without spin–orbit coupling, which would split Se 4p.", "The remaining notes are on the crystal's structure and ground state.", "The gap in r²SCAN is typically 20 to 30% too narrow, by our tests."], "structure": {"cell": {"a": 7.471, "c": 20.974}, "sites": [["Li", "18f", 0.0087, 0.3111, 0.1234], ["La", "6c", 0, 0, 0.3337], ["Se", "18f", 0.0034, 0.3592, 0.9139]], "relaxed_in": "r²SCAN", "starting_structure": "a calculated one from the Alexandria database"}, "values": {"filled_shells": {"La 5d": {"electrons_per_atom": 1.8, "centre_eV": null, "lower_mark_eV": null, "upper_mark_eV": -0.8}, "La 4f": {"electrons_per_atom": 0.2, "centre_eV": -0.69, "lower_mark_eV": -3.2, "upper_mark_eV": -0.2}, "Se 4p": {"electrons_per_atom": 5.0, "centre_eV": -1.19, "lower_mark_eV": -2.2, "upper_mark_eV": -0.3}}, "shares_within_0.3_eV_of_the_valence_band_top_percent": {"Se 4p": 92, "La 4f": 4, "La 5d": 2, "the rest": 2}, "shares_within_0.3_eV_of_the_conduction_band_bottom_percent": {"La 5d": 64, "La 4f": 16, "Se 4p": 8, "the rest": 12}, "shares_of_the_highest_filled_state_percent": {"Se 4p": 92, "La 4f": 6, "the rest": 2}, "shares_of_the_lowest_empty_state_percent": {"La 5d": 74, "La 4f": 7, "Se 4p": 7, "the rest": 13}}, "ground_state": {"method": "r²SCAN", "program": "our DFT code", "energy_above_hull_meV_per_atom": 26, "magnetic_order": "none"}, "notes_on_the_results": {"notes": ["Part of La 5d lies far down, among the s bands, which pull its lower mark down to −10.1 eV, and can pull its centre too, which comes out at −2.32 eV, so neither is given as a value."]}, "run_times": {"this_property": ["Our DFT code, r²SCAN single point with density of states (14 atoms, 4×4×4 k-mesh, 9×9×9 k-mesh for the density of states): 61 s on 16 vCPUs (Intel Xeon)."]}}